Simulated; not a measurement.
{"formula": "YIrO4", "space_group": "P2_1/c", "property": "infrared spectrum", "method": {"name": "PBEsol+U (U = 2.5 eV on Ir), from the harmonic vibrations at Γ and the Born charges", "program": "dft", "known_error": "In our tests of r²SCAN on 200 measured infrared and Raman lines of 41 crystals, half of the frequencies were within 1.6% and nine in ten within 7%, soft ones worst, but no intensity was compared with a measurement; none of those tests was on a magnet or was in PBEsol+U."}, "notes": ["By symmetry, the optical modes are 18Ag + 18Bg, seen in Raman spectra alone; and 17Au + 16Bu, seen in infrared spectra alone.", "Only a few kinds of bond are examined in naming a mode's motion, so it may also stretch others.", "The lines are at their harmonic, transverse frequencies. Stability away from Γ wasn't calculated. Intensities are areas, averaged over directions and for a mole of the formula as it's written. A relative one has the largest as 100, and is null where symmetry forbids the line. Brackets give the direction of the field that is absorbed. Only the main shares of the kinetic energy are given.", "The remaining notes are on the crystal's structure and ground state.", "The ground state's two gaps alone don't show whether spin–orbit coupling has inverted the bands.", "The magnetic orders were compared without spin–orbit coupling, which is strong on Ir, and can change which is lowest.", "r²SCAN can choose the wrong magnetic order, or give one to a crystal that really has none."], "caution": "Some of these results are doubtful; see the notes after them.", "values": {"infrared_active_lines": 33, "strongest_line_cm-1": null}, "structure": {"cell": {"a": 7.524, "b": 5.334, "c": 7.335, "beta": 98.94}, "sites": [["Y", "4e", 0.1523, 0.2205, 0.392], ["Ir", "4e", 0.338, 0.7292, 0.1995], ["O", "4e", 0.1121, 0.5257, 0.1764], ["O", "4e", 0.1873, 0.0122, 0.1205], ["O", "4e", 0.3328, 0.6228, 0.9445], ["O", "4e", 0.4399, 0.0976, 0.8049]], "relaxed_in": "r²SCAN", "starting_structure": "a calculated one from the Alexandria database"}, "ground_state": {"method": "r²SCAN", "program": "dft", "energy_above_hull_meV_per_atom": 11, "magnetic_order": "antiferromagnetic"}, "notes_on_the_results": {"notes": ["In r²SCAN the gap is under 0.3 eV, so the crystal was relaxed again in PBEsol+U, with a U of 2.5 eV on Ir. These results are for that crystal, and the structure that is given is the one from which it began. The new cell is 1.1% smaller, and its gap on the k-mesh is 0.28 eV. In PBEsol+U the gap is only 0.26 eV, under the 0.3 eV that we ask of an infrared spectrum. So the spectrum's numbers are only as calculated, and none but the number of lines counts as a value.", "The Born charges, as means over directions and each element's atoms, are 4.56 for Y, 4.07 for Ir and −2.16 for O. A line's dipole needn't follow from the mean Born charges, since their principal values run from 0.66 to 7.96 for Ir and from −5.70 to 0.80 for O.", "Spin–orbit coupling may invert the bands, and these values, which leave it out, could then be far off.", "The remaining notes are on the crystal's structure and ground state.", "Without a U, the gap in r²SCAN of a compound with moments on an open d shell can be several times too narrow.", "By the formula's charges, its Ir has four 5d electrons, and in an octahedron spin–orbit coupling usually leaves such an ion with no moment (J = 0). So the real crystal may well have no moments on Ir, and no order of them. In our tests K₂OsBr₆ and Ba₂YIrO₆ kept their moments even with the coupling, though both are really non-magnetic (Warzanowski et al., doi:10.1103/PhysRevB.108.125120, 2023; and Hammerath et al., arXiv:1707.06027, 2017)."]}, "run_times": {"this_property": ["PBEsol+U single point, 8 runs (24 atoms, spin-polarised): from 16 s (16 k-points, light settings) to 35 s (32 k-points) on 4 vCPUs (AMD EPYC), summing to 3.3 min.", "PBEsol+U single point (24 atoms, 128 k-points, spin-polarised): 73 s on 16 vCPUs (Intel Xeon).", "PBEsol+U search for the lowest filling of the orbitals, 2 runs (24 atoms, 12 k-points, spin-polarised, light settings): 18 to 38 s each on 4 vCPUs (AMD EPYC).", "PBEsol+U relaxation (24 atoms, 72 k-points, spin-polarised, 8 steps): 50 s on 16 vCPUs (AMD EPYC).", "PBEsol+U single point with band energies, 2 runs (24 atoms, 128 k-points, spin-polarised): 44 s (bands at 45 k-points) and 72 s (bands at 154 k-points) on 16 vCPUs (AMD EPYC).", "PBEsol+U DFPT Γ-point phonons, permittivity and Born charges with their ground state (24 atoms, 128 k-points, 360-point k-mesh for the field's response in a reduced basis, spin-polarised): 68 min on 32 vCPUs (AMD EPYC).", "Together these used 38 vCPU-hours."]}}